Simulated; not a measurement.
{"formula": "C16H16CuN2O5", "space_group": "P-1", "property": "band gap", "method": {"name": "HSE06, without phonons or spin–orbit coupling", "program": "dft", "known_error": "In our tests on nine magnetic oxides of copper, HSE06's gap was always wider than the measured one, by 1.4 eV on average."}, "notes": ["Excitations within a partly filled d shell can absorb light far below this gap.", "Coordinates of k are in the reciprocal axes of the conventional cell.", "The remaining notes are on the crystal's structure and ground state.", "r²SCAN binds monovalent Cu in oxides too weakly against divalent Cu and the metal, by about 0.1 eV for each Cu atom in our test against measurement. So it makes Cu₂O unstable against CuO and Cu, though the real one is stable.", "r²SCAN+rVV10 can choose the wrong magnetic order, or give one to a crystal that really has none."], "caution": "The crystal's structure or ground state is in some doubt; see the notes after the results.", "structure": {"cell": {"a": 7.085, "b": 10.464, "c": 10.822, "alpha": 93.69, "beta": 106.28, "gamma": 102.72}, "sites": [["N", "2i", 0.1393, 0.3098, 0.0205], ["N", "2i", 0.2515, 0.4572, 0.2439], ["H", "2i", 0.0154, 0.1231, 0.9165], ["H", "2i", 0.023, 0.1966, 0.7054], ["H", "2i", 0.097, 0.3798, 0.5794], ["H", "2i", 0.119, 0.8929, 0.5114], ["H", "2i", 0.1038, 0.5399, 0.6518], ["H", "2i", 0.2815, 0.4652, 0.4381], ["H", "2i", 0.33, 0.4932, 0.6688], ["H", "2i", 0.2853, 0.5926, 0.903], ["H", "2i", 0.3868, 0.7082, 0.0821], ["H", "2i", 0.3647, 0.0945, 1.0082], ["H", "2i", 0.3932, 0.9211, 0.2475], ["H", "2i", 0.3604, 0.1008, 0.7277], ["H", "2i", 0.4345, 0.7088, 0.4873], ["H", "2i", 0.405, 0.1522, 0.3005], ["H", "2i", 0.4526, 0.7847, 0.7831], ["H", "2i", 0.4547, 0.0821, 0.5933], ["Cu", "2i", 0.1349, 0.2638, 0.1946], ["C", "2i", 0.0071, 0.944, 0.5252], ["C", "2i", 0.0739, 0.2265, 0.9098], ["C", "2i", 0.0811, 0.2688, 0.792], ["C", "2i", 0.1231, 0.1139, 0.3958], ["C", "2i", 0.159, 0.4023, 0.7871], ["C", "2i", 0.171, 0.4552, 0.6639], ["C", "2i", 0.2158, 0.4394, 0.0181], ["C", "2i", 0.2279, 0.4879, 0.9037], ["C", "2i", 0.2359, 0.8905, 0.9065], ["C", "2i", 0.281, 0.5225, 0.1446], ["C", "2i", 0.3073, 0.524, 0.3628], ["C", "2i", 0.366, 0.6575, 0.1635], ["C", "2i", 0.3922, 0.6594, 0.3887], ["C", "2i", 0.4217, 0.729, 0.2871], ["C", "2i", 0.4038, 0.0042, 0.9815], ["C", "2i", 0.5057, 0.875, 0.3058], ["O", "2i", 0.0569, 0.9078, 0.8851], ["O", "2i", 0.1031, 0.2273, 0.363], ["O", "2i", 0.2383, 0.0514, 0.3662], ["O", "2i", 0.273, 0.7852, 0.8708], ["O", "2i", 0.4585, 0.2332, 0.267]], "relaxed_in": "r²SCAN+rVV10", "starting_structure": "a measured one from the Crystallography Open Database"}, "values": {"band_gap_eV": 3.8, "gap_type": "indirect, but nearly direct", "valence_top_at": "zone-boundary point k = (0, 0.5, −0.5)", "conduction_bottom_at": "zone-boundary point k = (0.5, 0, 0)", "least_direct_gap_eV": 3.83, "least_direct_gap_at": "zone-boundary point k = (0.5, 0, 0)", "sizes_of_the_largest_moments_within_atomic_spheres_μB": {"Cu": 0.74}}, "ground_state": {"method": "r²SCAN+rVV10", "program": "dft", "energy_above_hull_meV_per_atom": 183, "band_gap_eV": 1.86, "magnetic_order": "antiferromagnetic", "kind_of_order_is_decided_in_this_method": false}, "notes_on_the_results": {"notes": ["The remaining notes are on the crystal's structure and ground state.", "Its volume ends 7% smaller than in the measured structure from which it began. The calculation leaves out thermal and zero-point expansion.", "The magnetic order is undecided, since the lowest states are too close to rank with confidence.", "The gap depends on the order: in r²SCAN+rVV10 and on the same k-points, another state, with a net moment of 1.0 μB per formula unit, has a gap that is 0.14 eV narrower."]}, "run_times": {"this_property": ["HSE06 single point with band energies (80 atoms, 12 k-points, bands at 6 k-points, spin-polarised): 90 s on 32 vCPUs (AMD EPYC)."]}}